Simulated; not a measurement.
{"formula": "YAlSe3", "space_group": "Pm", "property": "surface energy and band edges", "of": {"face": "(1 0 -1)", "terminations": ["0.5 Se (out of 2 Se), with Y at 2.24 Å beneath it as cut", "1.5 Se (out of 2 Se), with Se at 0.82 Å beneath it as cut"]}, "method": {"name": "r²SCAN+rVV10 on a slab", "program": "dft"}, "notes": ["The cut shares one plane's atoms unevenly between the two sides, and a face that ends in a whole plane can have very different values.", "The cut breaks 2.4 Al–Se (2.42 to 2.43 Å) and 2.4 Y–Se (2.97 Å) bonds per nm², for the two new faces together.", "The slab's two sides differ, so its energy and stress are their means, and any pair of numbers is in the order of the terminations.", "The slab is bare and stoichiometric. A learned potential (PET-OMat) chose its cut.", "The remaining notes are on the crystal's structure and ground state.", "The gap in r²SCAN+rVV10 is typically 20 to 30% too narrow, by our tests."], "caution": "Some of these results are doubtful; see the notes after them.", "values": {"mean_surface_energy_J_per_m2": null, "ionisation_energy_eV": null, "electron_affinity_eV": null}, "structure": {"cell": {"a": 7.256, "b": 3.887, "c": 10.224, "beta": 105.87}, "sites": [["Y", "1a", 0, 0, 0], ["Y", "1a", 0.0009, 0, 0.3758], ["Al", "1b", 0.2121, 0.5, 0.6527], ["Al", "1b", 0.5685, 0.5, 0.0159], ["Se", "1a", 0.3619, 0, 0.5849], ["Se", "1a", 0.6326, 0, 0.1611], ["Se", "1b", 0.127, 0.5, 0.2147], ["Se", "1b", 0.2325, 0.5, 0.8936], ["Se", "1b", 0.7407, 0.5, 0.8547], ["Se", "1b", 0.8812, 0.5, 0.5307]], "relaxed_in": "r²SCAN+rVV10", "starting_structure": "a calculated one from the Alexandria database", "slab": {"atoms": 60, "thickness_A": 19.8, "surface_cell": {"a": 7.77, "b": 10.8, "gamma": 90.0}}}, "ground_state": {"method": "r²SCAN+rVV10", "program": "dft", "energy_above_hull_meV_per_atom": 25, "magnetic_order": "none"}, "notes_on_the_results": {"notes": ["As cut, the slab has an electric field inside, from a polar cut or from charge that passes between its sides, and it wasn't relaxed. Another termination of this face needn't have one. Such a field tilts a slab's levels, and makes its energy depend on its thickness. So its figures are unreliable, and none is given as a value."], "on_the_method": {"known_error": "None applies, since it gives no value."}}, "run_times": {"this_property": ["The learned potential PET-OMat, first guess at the structure, which DFT may not use (10 atoms): 11 s on 4 vCPUs (AMD EPYC).", "The learned potential PET-OMat, screening and relaxations of candidate slabs, 5 runs (at most 128 atoms): from 45 s (1 face) to 5.4 min (13 faces) on 16 vCPUs, summing to 10 min.", "r²SCAN+rVV10 single point, 28 runs: from 10 s (20 atoms, 36 k-points) to 4.6 min (100 atoms, 28 k-points, cell with vacuum) on 16 vCPUs (AMD EPYC), summing to 35 min.", "r²SCAN+rVV10 single point, 7 runs: from 15 s (10 atoms, 48 k-points) to 32 s (10 atoms, 128 k-points) on 4 vCPUs (AMD EPYC), summing to 2.3 min.", "r²SCAN+rVV10 single point (10 atoms, 756 k-points): 58 s on 16 vCPUs (Intel Xeon).", "r²SCAN+rVV10 single point, 2 runs: 4 s (10 atoms, 840 k-points) and 5 s (30 atoms, 42 k-points, cell with vacuum) on one H100 GPU.", "r²SCAN+rVV10 relaxation in a fixed cell, 2 runs (30 atoms, cell with vacuum): 38 s (5 k-points, 8 steps) and 60 s (20 k-points, 4 steps) on 16 vCPUs (AMD EPYC).", "r²SCAN+rVV10 relaxation in a fixed cell, 5 runs (cell with vacuum): from 70 s (30 atoms, 10 k-points, 8 steps) to 4.3 min (100 atoms, 6 k-points, 8 steps) on 16 vCPUs (AMD EPYC), summing to 12 min.", "r²SCAN+rVV10 single point with band energies, 3 runs (cell with vacuum): from 2.2 min (50 atoms, 16 k-points, bands at 21 k-points) to 5.1 min (100 atoms, 6 k-points, bands at 14 k-points) on 16 vCPUs (AMD EPYC), summing to 9.8 min.", "r²SCAN+rVV10 single point with band energies, 2 runs (10 atoms, bands at 1 k-point): 12 s (30 k-points) and 14 s (36 k-points) on 4 vCPUs (AMD EPYC).", "HSE06 single point with band energies (10 atoms, 36 k-points, bands at 3 k-points): 22 s on 16 vCPUs (AMD EPYC).", "HSE06 single point, 3 runs (cell with vacuum): from 2.1 min (60 atoms, 2 k-points) to 5.0 min (30 atoms, 12 k-points) on 16 vCPUs (AMD EPYC), summing to 9.3 min.", "Together these used 21 vCPU-hours and 9 s of an H100.", "These runs were for 7 cuts of its faces together."]}}